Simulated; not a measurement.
{"formula": "Sc5Bi2As2", "space_group": "Cmce", "property": "Bader charges", "method": {"name": "r²SCAN, with Bader's analysis of the density", "program": "our DFT code", "known_error": "In our tests on over 100 crystals, our DFT code's and VASP's mean charges of an element differed by 0.01 e in the median, and by about 0.3 e at most, in perchlorates, where our DFT code's match a calculation with all the electrons."}, "notes": ["Sites are numbered by element in the order of the structure's list, and are given only where an element's atoms differ by 0.05 e or more.", "A Bader charge is not an oxidation state: in a salt it's usually smaller, and in an alloy it also counts how the atoms share the space.", "Our own script averages the atoms' charges, and gives any maximum of the density on a bond between two like atoms of a non-metal or metalloid to those atoms.", "Electrons between the atoms, as in an electride, count as an atom's unless the density has a maximum there.", "The values leave out spin–orbit coupling."], "caution": "The crystal's structure or ground state is in some doubt; see the notes after the results.", "structure": {"cell": {"a": 14.328, "b": 7.566, "c": 7.567}, "sites": [["Sc", "4a", 0, 0, 0], ["Sc", "16g", 0.1204, 0.1506, 0.3448], ["Bi", "8d", 0.2043, 0, 0], ["As", "8f", 0, 0.1502, 0.6464]], "relaxed_in": "r²SCAN", "starting_structure": "a calculated one from the Alexandria database"}, "values": {"mean_charges_e": {"Sc": 1.46, "Bi": -1.69, "As": -1.96}, "charges_of_unlike_sites_e": {"Sc1": 1.4, "Sc2": 1.48}, "mean_basin_volumes_Å3": {"Sc": 12.6, "Bi": 41.3, "As": 29.7}}, "ground_state": {"method": "r²SCAN", "program": "our DFT code", "energy_above_hull_meV_per_atom": 59, "magnetic_order": "ferromagnetic"}, "notes_on_the_results": {"notes": ["The remaining notes are on the crystal's structure and ground state.", "DFT often gives a metal weak moments that the real one lacks, so this one's may not be real."]}, "run_times": {"this_property": ["Our DFT code, r²SCAN single point with Bader charges (18 atoms, 240 k-points, spin-polarised): 58 s on 16 vCPUs (AMD EPYC)."]}}